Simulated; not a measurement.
{"formula": "BaPt4Bi12", "space_group": "Im-3", "property": "orbital make-up of the electronic states", "method": {"name": "r²SCAN+rVV10, with Löwdin's projections of the states", "program": "our DFT code", "known_error": "In our tests on 61 crystals, our DFT code and VASP agreed within 0.05 eV on a centre and 1 point on a share nine times in ten, but another choice of orbitals often changes a share by 10 to 60% of itself, and typically moves a centre by 0.1 eV, or by 0.3 for an early metal's d and 0.7 for a metal's p."}, "notes": ["Our DFT code projects the states on free atoms' orbitals, made orthogonal by Löwdin's method, and our own script averages over energy, so counts and shares are approximate.", "A shell's centre is the mean energy of the middle 80% of its filled states, over all its element's atoms, and its marks are the means around their 10% and 90% points. Its count includes its share of the bonds, so a formally empty shell has one too.", "Energies are from the Fermi level, and states are counted down to −12 eV, or −17 for Ba 5p, Bi 6s and Bi 6p. A shell may have gaps between its marks, so its centre is a mean and needn't be a level. Weight in a distant band can pull a mark far out, and the centre too.", "Densities of states are of both spins, and are converged to about 5%, except beside narrow peaks and in dips. Those at the Fermi level are averaged over about 0.1 eV, so beside a steep edge they take in its tail.", "The rest of the states lies in shells that aren't named, such as most elements' outer s, or in no orbital, as between the atoms. Most metals' empty p shells aren't projected on, so their neighbours' counts and shares take in part of that weight.", "The empty d shell of Ba is projected on for the shares, and not for the counts.", "The d shell of Ba is wide enough to take in part of the neighbours' states, so its weight at the Fermi level can be too high.", "These states are calculated without spin–orbit coupling, which would split Ba 5p, Bi 6p and Pt 5d."], "structure": {"cell": {"a": 9.948}, "sites": [["Ba", "2a", 0, 0, 0], ["Pt", "8c", 0.25, 0.25, 0.25], ["Bi", "24g", 0, 0.1597, 0.3403]], "relaxed_in": "r²SCAN+rVV10", "starting_structure": "a calculated one from the Alexandria database"}, "values": {"filled_shells": {"Ba 5p": {"electrons_per_atom": 6.0, "centre_eV": -14.52, "lower_mark_eV": -14.6, "upper_mark_eV": -14.0}, "Pt 5d": {"electrons_per_atom": 9.0, "centre_eV": -3.66, "lower_mark_eV": -4.9, "upper_mark_eV": -2.0}, "Bi 6s": {"electrons_per_atom": 1.9, "centre_eV": -11.14, "lower_mark_eV": -12.7, "upper_mark_eV": -6.0}, "Bi 6p": {"electrons_per_atom": 3.2, "centre_eV": -3.14, "lower_mark_eV": -6.6, "upper_mark_eV": -0.9}}, "states_at_the_fermi_level_per_eV_per_atom": 0.52, "mean_states_per_eV_per_atom_in_ranges_from_the_fermi_level": {"−1.5 to 0 eV": 0.42, "−0.3 to 0 eV": 0.54, "0 to 0.3 eV": 0.51, "0 to 1.5 eV": 0.47}, "shares_at_the_fermi_level_percent": {"Bi 6p": 61, "Pt 5d": 17, "Bi 6s": 11, "Ba 5d": 5, "the rest": 6}, "states_at_the_fermi_level_per_eV_per_atom_of_its_element": {"Ba 5d": 0.43, "Pt 5d": 0.38, "Bi 6s": 0.081, "Bi 6p": 0.45}}, "ground_state": {"method": "r²SCAN+rVV10", "program": "our DFT code", "energy_above_hull_meV_per_atom": 33, "magnetic_order": "none"}, "notes_on_the_results": {"notes": ["Within 1.5 eV of the Fermi level the density of states, per eV and atom and averaged over about 0.1 eV, is highest (0.70) at the lower end of that range. Within 1.5 eV of the Fermi level it is lowest (0.14) at −0.75 eV."]}, "run_times": {"this_property": ["Our DFT code, r²SCAN+rVV10 single point with density of states, 2 runs (17 atoms, 5×5×5 k-mesh, 10×10×10 k-mesh for the density of states): 37 to 39 s each on 16 vCPUs (AMD EPYC).", "Of these, the runs added for the analysis of the shells (methods run: r²SCAN+rVV10) used 9.9 vCPU-minutes.", "Of these, the runs added for the analysis of the Fermi level (methods run: r²SCAN+rVV10) used 10 vCPU-minutes.", "A calculation may also rest on runs that weren't added for it."]}}